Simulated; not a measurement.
{"formula": "SrFeF5", "space_group": "Cm", "property": "relaxed structure and formation energy", "method": {"name": "r²SCAN+U (U = 2.5 eV on Fe)", "program": "dft", "known_error": "On oxides and halides with a U in our tests, it missed measured formation enthalpies by 0.03 eV per atom and volumes by 1% on average. Its competing phases and elements may have used any of our builds. Put on one zero, their energies agreed within 0.13 meV per atom in nine of ten, but about one magnetic run in fifty ended in another state."}, "notes": ["The hull is built from a list of measured and predicted phases of these elements, in the same method. Most of those were relaxed by a learned potential and then loosely by DFT, which in a few left the potential's cell as it was.", "The energies of the metals with a U, and of O₂, F₂ and Cl₂, each have a shift that is fitted to measured formation enthalpies.", "In our tests on fluorides of Cr and Co, the method favoured the metal's higher valence by about 0.2 eV per metal atom, which bears on the energy above the hull.", "A label such as F1 counts that element's sites, in the structure's order.", "The formation energy is relative to fcc Sr (ferromagnetic in r²SCAN, unlike the real metal; the moments lower that metal by about 8 meV per Sr atom), Fe's fitted energy and F₂'s fitted energy.", "Its gap is called direct or indirect in the zone of the magnetic cell, which is twice as large as the crystal's primitive cell and folds its bands.", "In our tests on five chlorides and bromides, the gap in r²SCAN with a U was up to 1.5 eV too narrow. We have tested no fluoride, whose gap may be several eV too narrow.", "r²SCAN+U can choose the wrong magnetic order, or give one to a crystal that really has none."], "caution": "Some of these results are doubtful; see the notes after them.", "values": {"formation_energy_eV_per_atom": -3.297, "energy_above_hull_meV_per_atom": 51, "band_gap_eV": 3.75, "gap_is_direct": false, "least_direct_gap_eV": 3.76, "density_g_per_cm3": 3.81, "volume_Å3_per_atom": 14.86, "magnetic_order": "antiferromagnetic", "kind_of_order_is_decided_in_this_method": true, "net_moment_μB_per_formula_unit": 0.0, "dimensions_of_bonding": 3, "is_polar": true, "nearest_neighbours_Å": {"Fe–F": 1.86, "Sr–F": 2.4}, "neighbours": {"Sr": "7 F (6 at 2.40 to 2.48 and 1 at 2.85 Å) [3 more F at 3.33 to 3.39 Å]", "Fe": "6 F at 1.86 to 2.00 Å [FeF₆ octahedron, angles 84 to 96°]", "F1 and F2": "1 Fe at 1.86 to 1.91 Å and 1 Sr at 2.40 to 2.42 Å", "F3 and F4": "1 Fe at 1.93 to 1.97 Å and 2 Sr at 2.45 to 2.48 Å", "F5": "2 Fe at 2.00 Å (169° apart) and 1 Sr at 2.85 Å"}, "shortest_distances_of_other_pairs_Å": {"Sr–Fe": 3.61, "Sr–Sr": 3.98, "Fe–Fe": 3.98}, "lowest_mixture_of_other_formulas": [{"formula": "Sr2FeF7", "space_group": "P2_1/c", "share_of_atoms": 0.714, "formation_energy_eV_per_atom": -3.611, "structure_is_by_analogy": true}, {"formula": "FeF3", "space_group": "R-3c", "share_of_atoms": 0.286, "formation_energy_eV_per_atom": -2.638, "structure_is_from": "the Materials Project"}], "energy_above_that_mixture_meV_per_atom": 36}, "measured": ["Measured on SrFeF5 (P21/c): volume 13.46 Å³/atom (diffraction)."], "structure": {"cell": {"a": 9.572, "b": 3.983, "c": 5.457, "beta": 91.39}, "sites": [["Sr", "2a", 0, 0, 0], ["Fe", "2a", 0.3236, 0, 0.5345], ["F", "2a", 0.1569, 0, 0.3509], ["F", "2a", 0.2337, 0, 0.8425], ["F", "2a", 0.4315, 0, 0.2397], ["F", "2a", 0.4965, 0, 0.737], ["F", "2a", 0.8425, 0, 0.5499]], "relaxed_in": "r²SCAN+U (U = 2.5 eV on Fe)", "before_relaxation": {"source": "a calculated one from the Open Quantum Materials Database", "space_group": "Cm", "cell": {"a": 8.719, "b": 3.939, "c": 5.38, "beta": 91.05}, "sites": [["Sr", "2a", 0, 0, 0], ["Fe", "2a", 0.3482, 0, 0.5463], ["F", "2a", 0.1652, 0, 0.3707], ["F", "2a", 0.2671, 0, 0.8795], ["F", "2a", 0.4659, 0, 0.2503], ["F", "2a", 0.5441, 0, 0.7377], ["F", "2a", 0.8624, 0, 0.5612]]}}, "notes_on_the_results": {"notes": ["DFT reaches this structure both by itself and after a learned potential has taken the relaxation's first steps. No distortion of lower symmetry was looked for, except any that an order of spins or orbitals brings, so the crystal may be unstable against one.", "The crystal's relaxation moved far from the starting structure.", "Through its 7 F, Sr shares edges with 2 Sr and 2 Fe, and corners with 4 Fe. Through its 6 F, Fe shares edges with 2 Sr, and corners with 4 Sr and 2 Fe (Fe–F–Fe 169°).", "The crystal lies 51 meV per atom above another structure of this formula, a measured one (COD 1525539) in space group P2_1/c. That structure has a formation energy of −3.349 eV per atom and 13.4 Å³ per atom, and is listed with 56 atoms in its primitive cell. On its own mesh of k-points, that structure's gap is 4.0 eV in r²SCAN+U (a full calculation may find another magnetic order, and a gap that differs by about 1 eV).", "Occupations of the d shells' natural orbitals, out of 1 for each spin, with U = 2.5 eV on Fe: Fe, majority 0.99 × 5 and minority 0.22, 0.18, 0.09, 0.08, 0.07."]}, "run_times": {"relaxation_and_ground_state": ["The learned potential PET-OMat, first guess at the structure, which DFT may not use (7 atoms): 8 s on 4 vCPUs (AMD EPYC).", "r²SCAN+U single point, 18 runs (spin-polarised): from 9 s (7 atoms, 60 k-points, light settings) to 36 s (7 atoms, 384 k-points) on 4 vCPUs, summing to 4.7 min.", "r²SCAN+U single point, 2 runs (14 atoms, spin-polarised): 17 s (120 k-points, light settings) and 34 s (175 k-points) on 16 vCPUs (AMD EPYC).", "r²SCAN+U relaxation, 2 runs (spin-polarised): 11 s (7 atoms, 100 k-points, 7 steps) and 39 s (14 atoms, 175 k-points, 4 steps) on 16 vCPUs (AMD EPYC).", "r²SCAN+U relaxation, 2 runs (7 atoms, 60 k-points, spin-polarised): 14 s (2 steps) and 25 s (7 steps) on 4 vCPUs.", "r²SCAN+U single point (7 atoms, 60 k-points, light settings): 10 s on 4 vCPUs (AMD EPYC).", "r²SCAN+U single point with band energies, 2 runs (14 atoms, 175 k-points, spin-polarised): 37 s (bands at 60 k-points) and 44 s (bands at 149 k-points) on 16 vCPUs (AMD EPYC).", "Together these used 71 vCPU-minutes."]}}